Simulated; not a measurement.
{"formula": "C12H20Si2", "space_group": "C222_1", "property": "spin–orbit splittings at the band edges", "method": {"name": "r²SCAN with spin–orbit coupling", "program": "dft", "known_error": "In our tests on 11 semiconductors with no atom heavier than tellurium, r²SCAN's split-off energies were typically 5% under the measured ones (in Carrier and Wei, arXiv:cond-mat/0403409), while its gaps are usually too narrow, and its spin splittings have had only one test against measurement (Sakano et al., arXiv:1205.3005)."}, "notes": ["The bands, and so the gap, were made self-consistent with spin–orbit coupling, with no atom moved.", "Coordinates of k are in the reciprocal axes of the conventional cell.", "The remaining notes are on the crystal's structure and ground state.", "In a crystal of molecules, the gap in r²SCAN+rVV10 was typically 35 to 45% narrower than by G₀W₀ in our tests."], "structure": {"cell": {"a": 9.882, "b": 10.359, "c": 12.468}, "sites": [["Si", "8c", 0.028, 0.2048, 0.1582], ["C", "8c", 0.0299, 0.2671, 0.8075], ["C", "8c", 0.0787, 0.3723, 0.1166], ["C", "8c", 0.0994, 0.1472, 0.832], ["C", "8c", 0.1189, 0.1482, 0.4241], ["C", "8c", 0.1419, 0.0394, 0.848], ["C", "8c", 0.1796, 0.0933, 0.1337], ["H", "8c", -0.0073, 0.438, 0.1257], ["H", "8c", 0.0526, 0.2802, 0.6347], ["H", "8c", 0.0961, 0.3511, 0.8169], ["H", "8c", 0.0893, 0.1306, 0.5072], ["H", "8c", 0.1114, 0.3759, 0.0328], ["H", "8c", 0.1605, 0.0582, 0.3926], ["H", "8c", 0.1619, 0.4081, 0.1663], ["H", "8c", 0.1986, 0.2214, 0.4226], ["H", "8c", 0.2143, 0.1082, 0.0511], ["H", "8c", 0.2618, 0.1227, 0.1874]], "relaxed_in": "r²SCAN+rVV10", "starting_structure": "a measured one from the Crystallography Open Database"}, "values": {"r²SCAN_gap_without_the_coupling_eV": 5.23, "r²SCAN_gap_with_the_coupling_eV": 5.23, "valence_top_at": "near k = (0, 0, 0.33)", "conduction_bottom_at": "Γ", "valence_spin_splitting_meV": 1, "conduction_spin_splitting_meV": 0, "conduction_spin_splitting_coefficient_α_eV_Å": "under 0.05"}, "ground_state": {"method": "r²SCAN+rVV10", "program": "dft", "energy_above_hull_meV_per_atom": 202, "magnetic_order": "none"}, "notes_on_the_results": {"notes": ["Without the coupling, neither edge is a threefold level that lies clear of the other bands, so no split-off energy is given.", "Spins at the valence edge: the band's two branches lie 1.1 meV apart. The edge lies 0.084 Å⁻¹ from the zone-boundary point k = (0, 0, 0.5), where time reversal makes them meet, and 9.8 meV higher than the band there. That is more than the splitting, so the edge has been moved by something else, and no linear coefficient describes it.", "Spins at the conduction edge: the band's two branches lie within 1 meV of each other. Near Γ they have no splitting that is linear in k, or one with a coefficient under 0.05 eV Å.", "The remaining notes are on the crystal's structure and ground state.", "Its volume ends 8% smaller than in the measured structure from which it began. The calculation leaves out thermal and zero-point expansion."]}, "run_times": {"this_property": ["r²SCAN single point (68 atoms, 16 k-points): 31 s on 4 vCPUs (Intel Xeon).", "r²SCAN single point (68 atoms, 72 k-points): 35 s on 16 vCPUs (Intel Xeon).", "r²SCAN single point with band energies, 2 runs (68 atoms, 16 k-points): 22 s (bands at 41 k-points) and 25 s (bands at 12 k-points) on 16 vCPUs.", "r²SCAN+SOC single point with band energies (68 atoms, 16 k-points, with a search for the band edges over many further k-points): 76 s on 16 vCPUs (AMD EPYC).", "Together these used 44 vCPU-minutes."]}}